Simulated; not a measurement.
{"formula": "Ba2CaAl2P4", "space_group": "C2/m", "property": "point defect", "of": {"defect": "Ca vacancy"}, "method": {"name": "r²SCAN+rVV10 supercell at one k-point, searched from several starting structures in PBEsol, corrected for its size, and set against HSE06's band edges", "program": "VASP 6.6.1, with our DFT code for the band edges and the permittivity, and pydefect 0.10.1 for the correction"}, "notes": ["Charges from +2 to −2 were calculated, in a supercell of 54 atoms whose images lie 10.7 Å apart. There, at one mean-value k-point, away from Γ, VASP relaxed 22 defect structures with PBEsol, and then, with r²SCAN+rVV10, the best at each charge that the defect held. A relaxation stops, often at its first step in the second functional, once it is predicted to gain under 4 meV more in the first or 8 meV in the second, and that gain is counted. One that runs out of steps may have up to 50 meV left. The size correction (after Kumagai and Oba) uses a static permittivity of 14.5 to 17.1 by axis.", "At a charge of 0 or above, the vacancy's holes can bond the anions around it in many ways. So further starting structures brought those anions together, or moved one towards the empty site. The most promising new structures, if any, were also relaxed in r²SCAN+rVV10, and count where it finds them clearly lower. A still lower one isn't ruled out.", "Only the nearest neighbours are listed, so longer bonds may be left out."], "caution": "The crystal's structure or ground state is in some doubt; see the notes after the results.", "values": {"host_band_gap_eV": 1.01, "stable_charges": [2, 0, -2], "further_charges_may_be_stable": true, "transition_levels": [{"charges": "+2/0", "above_valence_band_eV": 0.44, "below_conduction_band_eV": 0.57}, {"charges": "0/-2", "above_valence_band_eV": 0.67, "below_conduction_band_eV": 0.35}], "formation_energy_with_fermi_level_at_valence_band_top_eV": {"+2": 1.69, "+1": 2.15, "0": 2.57, "-2": 3.9}, "formation_energy_with_fermi_level_in_mid_gap_eV": 2.57, "growth_for_these_energies": {"favours_the_defect": "most", "chemical_potentials_from_elements_at_0_K_eV": {"Ca": -2.24}, "in_equilibrium_with": ["the phases into which the crystal would decompose, in its place", "solid Ba₃Al₂P₄ from the Materials Project", "solid Ca₃Al₂P₄ from the Materials Project", "solid BaP₂ from the Materials Project", "solid Ba₃Al₃P₅ from the Materials Project"]}, "opposite_growth": {"chemical_potentials_from_elements_at_0_K_eV": {"Ca": -1.25}, "in_equilibrium_with": ["the phases into which the crystal would decompose, in its place", "solid Ba₃Al₂P₄ from the Materials Project", "solid Ca₃Al₂P₄ from the Materials Project", "solid BaAl₄ from the Materials Project", "solid Ca₃AlP₃ (structure by analogy)"], "adds_to_formation_energy_eV": 0.99}, "capture_of_a_carrier": {"charge_before": 2, "captures": "electron", "zero_phonon_line_eV": 0.55, "relaxation_energy_eV": 0.77, "mean_phonon_energy_meV": 12, "huang_rhys_factor": 63.8, "classical_barrier_to_nonradiative_capture_eV": 0.02, "emission_peak_if_radiative_eV": null, "emission_width_at_300_K_eV": null}}, "structure": {"cell": {"a": 15.568, "b": 4.015, "c": 7.581, "beta": 109.69}, "sites": [["Ba", "4i", 0.1233, 0, 0.5421], ["Ca", "2a", 0, 0, 0], ["Al", "4i", 0.329, 0, 0.0229], ["P", "4i", 0.2109, 0, 0.1747], ["P", "4i", 0.4723, 0, 0.2469]], "relaxed_in": "r²SCAN+rVV10", "starting_structure": "a calculated one from the Alexandria database"}, "ground_state": {"method": "r²SCAN+rVV10", "program": "our DFT code", "energy_above_hull_meV_per_atom": 6, "magnetic_order": "none"}, "notes_on_the_results": {"notes": ["Aligned by the mean electrostatic potential, HSE06's valence-band top lies 0.27 eV below r²SCAN+rVV10's, and its conduction-band bottom 0.11 eV above r²SCAN+rVV10's, whose gap is 0.64 eV with the supercell's settings. Unless it is said below, a deep level stays put while those edges move, so its depth changes by that edge's shift.", "The level (+2/0) takes more than one electron at once, but there the charge +1 lies 0.02 eV higher, so near that a negative U isn't shown. The level (0/−2) takes more than one electron at once, and there the charge −1 lies at most 0.35 eV higher (which is what a free electron adds to the charge of 0), so the size of any negative U isn't known.", "At a charge of −2, its 6 nearest P (at first 2.87 to 3.10 Å away) move about 0.05 Å outwards, and its 4 nearest Al (at first 3.38 Å away) move about 0.05 Å inwards. At a charge of 0, one P atom nearby moves 1.0 Å towards the site, and then has 1 P at 2.30 Å, 1 Al at 2.34 Å and 1 Ca at 2.79 Å, while one other P atom moves 0.9 Å towards the site. At a charge of +2, one P atom nearby moves 1.5 Å towards the site, and then has 2 P at 2.26 Å and 1 Al at 2.43 Å, while 2 other P atoms move 0.8 to 1.1 Å towards the site.", "These energies put the crystal 6 meV per atom above its competing phases of other formulas, which is within the functional's error, so it is taken as level with them, which narrows the chemical potentials' range or fixes them.", "At a charge of +2 the defect can capture an electron from the conduction-band bottom, which frees 0.55 eV. The atoms then move, by 8.3 amu^½ Å in mass-weighted distance, and give 0.77 eV to phonons, which is more than that, so it gives off no light. Of that relaxation, 0.10 eV is the correction for the cell's size, mostly for the ions' polarisation beyond it. The motion and its forces are only those within the cell. By the forces that set off that motion, the phonons' mean energy is 12 meV, and so the Huang–Rhys factor is 64. The two states' parabolas cross 0.02 eV up, which is the classical barrier to capture without light. Any error in HSE06's gap passes into these energies. This capture is at the level (+2/+1), 0.46 eV above the valence-band top and 0.55 eV below the conduction-band bottom. That isn't among the levels above, since the state at a charge of +1 misses being stable by 0.02 eV where it comes nearest. In that state, with one unpaired electron and 76% of the atoms' spin on four P, one P atom nearby moves 1.1 Å towards the site, and then has 1 P at 2.20 Å and 1 Al at 2.37 Å, while one other P atom moves 1.0 Å towards the site. Stiff modes rule the phonons' mean energy, so the Huang–Rhys factor is a lower bound. In our tests in GaN, this method's emission peaks were 0.15 to 0.9 eV too low.", "The remaining notes are on the crystal's structure and ground state.", "At its size, the gap in r²SCAN+rVV10 is typically 20 to 40% too narrow, by our tests, and can be under half the real one."], "on_the_method": {"known_error": "This sort of defect wasn't checked systematically, but donors' levels deeper than 0.1 eV were 0.4 eV from measured ones on average, and anion vacancies' 0.6 eV; formation energies were 0.5 eV off for Schottky and Frenkel pairs, nearly all in halides, and a like calculation of neutral oxygen vacancies was 0.8 eV off."}}, "run_times": {"this_property": ["Our DFT code, r²SCAN single point, 2 runs (9 atoms): 9 s (48 k-points) and 17 s (200 k-points) on 4 vCPUs (AMD EPYC).", "Our DFT code, r²SCAN single point with band energies (9 atoms, 108 k-points, bands at 179 k-points): 9 s on 16 vCPUs (AMD EPYC).", "Our DFT code, r²SCAN single point with band energies, 2 runs (9 atoms, 108 k-points): 12 s (bands at 37 k-points) and 20 s (bands at 32 k-points) on 4 vCPUs (AMD EPYC).", "Our DFT code, HSE06 single point with band energies (9 atoms, 80 k-points, bands at 3 k-points): 2.0 min on 16 vCPUs (AMD EPYC).", "Our DFT code, r²SCAN single point with band energies (9 atoms, 96 k-points, bands at 4 k-points): 12 s on 4 vCPUs (AMD EPYC).", "Our DFT code, r²SCAN DFPT Γ-point phonons, permittivity and Born charges with their ground state (9 atoms, 200 k-points, 945-point k-mesh for the density and further k-points of its own for the field's response): 1.7 min on 16 vCPUs (AMD EPYC).", "pydefect, finite-size charge corrections, 22 runs: 2 to 3 s each on 4 vCPUs (Intel Xeon), summing to 50 s.", "Its runs, timed or not, include those on the perfect crystal, and any on an element, but not those behind its hull of competing phases."]}}